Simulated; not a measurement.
{"formula": "VPt6Au", "space_group": "P4/mmm", "property": "magnetic ground state among collinear orders", "method": {"name": "r²SCAN", "program": "dft", "known_error": "On metals of V to Ni other than oxides and halides in our tests, it told rightly whether a magnet has a net moment or is an antiferromagnet in 82 of 96, made strong magnets' net moments 14% too large on average, and gave moments to 13 of 22 that have no magnetic order. Its competing phases and elements may have used any of our builds. Put on one zero, their energies agreed within 0.13 meV per atom in nine of ten, but about one magnetic run in fifty ended in another state."}, "notes": ["The moments are spins alone, and a site's is that within a sphere whose radius is about 0.4 of its atom's shortest bond.", "The values with spin–orbit coupling rest on a further run, with no atom moved and the spins started along c. All the others leave it out.", "Plain r²SCAN's moments in the antiferromagnetic metals that we tested were about right where the measured ones are large, but 1 to 2 μB too high where those are about 2 μB or less. Plain r²SCAN also gives moments, small or large, to many metals that have no magnetic order."], "caution": "Some of these results are doubtful; see the notes after them.", "values": {"magnetic_order": "antiferromagnetic", "kind_of_order_is_decided_in_this_method": false, "net_moment_μB_per_formula_unit": 0.0, "site_moments_μB": {"V": [1.17, -1.17]}, "with_spin_orbit": {"sizes_of_spin_moments_μB": {"V": 1.24}}, "without_it_on_the_same_k_points": {"sizes_of_spin_moments_μB": {"V": 1.29}}, "list_of_orders": [{"order": "the ground state's order (spins opposed in all of the V–V pairs at 3.92 Å and all at 7.94 Å)", "energy_meV_per_magnetic_atom": -3.6}, {"order": "spins opposed in none of the V–V pairs at 3.92 Å and all at 7.94 Å", "energy_meV_per_magnetic_atom": -3.4}, {"order": "spins opposed in none of the V–V pairs at 3.92 Å and half at 7.94 Å", "energy_meV_per_magnetic_atom": -1.5}, {"order": "parallel spins", "energy_meV_per_magnetic_atom": 0}]}, "structure": {"cell": {"a": 3.918, "c": 7.937}, "sites": [["V", "1a", 0, 0, 0], ["Pt", "1c", 0.5, 0.5, 0], ["Pt", "1d", 0.5, 0.5, 0.5], ["Pt", "4i", 0, 0.5, 0.2362], ["Au", "1b", 0, 0, 0.5]], "relaxed_in": "r²SCAN", "starting_structure": "a calculated one from the Alexandria database"}, "ground_state": {"method": "r²SCAN", "program": "dft", "energy_above_hull_meV_per_atom": 17}, "notes_on_the_results": {"notes": ["By their coarse meshes of k-points, the list's energies can be several meV off.", "The magnetic order is undecided, since the lowest states are too close to rank with confidence. One of them has a net moment of 0.8 μB per formula unit, and the values are for another. Spins are opposed in all of the V–V pairs at 3.92 Å and in none at 5.54 Å. The spins form alternating (111) layers, 2.6 Å apart.", "This is the lowest state found from nine collinear starts. The list's distances and energies, per V, are from rougher runs with fewer k-points, on the structure relaxed from parallel spins. With the full k-points, and relaxed only where that promised a gain, this state lies 2.4 meV per V below parallel spins. Relaxing this order promised next to no gain, so its structure is the one to which the parallel start relaxed. The list leaves out further states, from +2.5 up."]}}